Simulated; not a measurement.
{"formula": "LaAlO3", "space_group": "R-3c", "property": "relaxed structure and ground state", "method": {"name": "PBEsol", "program": "dft", "in_general": "The crystal is relaxed with density functional theory in a plane-wave PAW code, using PBEsol, a GGA functional, with spin. DFT starts from a learned potential's guess (PET-MAD or PET-OMat) where that lies near the starting structure, and from the starting structure too where the guess goes far. A few collinear magnetic orders are tried wherever a moment survives, and the relaxation keeps the starting symmetry unless such an order lowers it. All this is at 0 K, for perfectly ordered crystals, without zero-point energy, spin–orbit coupling, a Hubbard U or long-range dispersion forces."}, "values": {"volume_Å3_per_atom": 10.79, "density_g_per_cm3": 6.58, "formation_energy_eV_per_atom": -3.399, "band_gap_eV": 3.94, "least_direct_gap_eV": 3.96, "magnetic_order": "none"}, "structure": {"cell": {"a": 5.353, "c": 13.049}, "sites": [["La", "6a", 0, 0, 0.25], ["Al", "6b", 0, 0, 0], ["O", "18e", 0.4641, 0, 0.25]], "relaxed_in": "PBEsol", "starting_structure": "a measured one from the Crystallography Open Database", "before_relaxation": {"space_group": "R-3c", "cell": {"a": 5.36, "c": 13.086}, "sites": [["La", "6a", 0, 0, 0.25], ["Al", "6b", 0, 0, 0], ["O", "18e", 0.4719, 0, 0.25]]}}, "measured": ["Measured at an unlisted temperature: a = 5.360 Å and c = 13.086 Å (Journal of Physics: Condensed Matter 12, 349, 2000; COD 1521190). The relaxed volume is 0.5% smaller. In the measured cell, the relaxed fractional coordinates put every atom within 0.05 Å of its measured place."], "notes_on_the_results": {"notes": ["Relaxed LaAlO₃: space group R-3c, 10 atoms in the primitive cell, 10.79 Å³ per atom, 6.58 g/cm³", "Neighbours: La has 12 O (3 at 2.48, 6 at 2.67 and 3 at 2.87 Å) [LaO₁₂ cuboctahedron]. Al has 6 O at 1.90 Å [AlO₆ octahedron]. O has 2 Al at 1.90 Å (168° apart) and 4 La (1 at 2.48, 2 at 2.67 and 1 at 2.87 Å). The shortest La–Al distance is 3.26 Å, La–La 3.78 Å and Al–Al 3.78 Å.", "Formation energy: −3.399 eV per atom, from double hcp La (space group P6_3/mmc), fcc Al (space group Fm-3m) and O₂ molecules.", "Magnetism: no moments survive from a start with parallel spins.", "Band gap (PBEsol): 3.94 eV, indirect, from the zone-boundary point k = (0, 0.5, 1) to Γ. The least direct gap is 3.96 eV, at Γ. Here k is in the reciprocal axes of the conventional cell."]}, "run_times": {"this_calculation": ["PBEsol single point, 2 runs (10 atoms): 3 s (108 k-points, spin-polarised) and 4 s (7×7×7 k-mesh) on 4 vCPUs (AMD EPYC).", "PBEsol relaxation (10 atoms, 108 k-points, 6 steps): 4 s on 4 vCPUs (AMD EPYC).", "PBEsol single point with band energies, 2 runs (10 atoms, 108 k-points): 3 s (bands at 16 k-points) and 4 s (bands at 66 k-points) on 4 vCPUs (AMD EPYC).", "Together these used 72 vCPU-seconds."]}}